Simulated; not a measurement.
{"formula": "NaBaZr2F11", "space_group": "I4_1/a", "property": "effective masses", "method": {"name": "r²SCAN without spin–orbit coupling or phonons, as the bare bands' conductivity masses, averaged over each edge's carriers at 300 K", "program": "The DFT code and BoltzTraP2 26.3.1"}, "notes": ["A carrier's mass is the harmonic mean over directions.", "The distance to the next band is the least at one k-point, among the states within 0.1 eV of the edge.", "A density-of-states mass gives the effective density of states at 300 K, and can lie under the conductivity mass where a band isn't parabolic.", "Values are capped at 50 mₑ. A heavier mass is only rough, and the interpolation's noise can make it far too light.", "The remaining notes are on the crystal's structure and ground state.", "The gap of a halide in r²SCAN is typically 25 to 35% too narrow, by our tests."], "caution": "Some of these results are doubtful; see the notes after them.", "structure": {"origin_choice": 2, "cell": {"a": 8.233, "c": 23.578}, "sites": [["Na", "8e", 0, 0.25, 0.0105], ["Ba", "8e", 0, 0.25, 0.5364], ["Zr", "16f", 0.1395, 0.0357, 0.8747], ["F", "8e", 0, 0.25, 0.3769], ["F", "16f", 0.0693, 0.0462, 0.0759], ["F", "16f", 0.0724, 0.0377, 0.1766], ["F", "16f", 0.1142, 0.4393, 0.4533], ["F", "16f", 0.1114, 0.4316, 0.2984], ["F", "16f", 0.1162, 0.442, 0.6252]], "relaxed_in": "r²SCAN", "starting_structure": "a measured one from the Crystallography Open Database"}, "values": {"electron_mass_mₑ": "over 50", "electron_masses_by_direction_mₑ": {"in the ab plane": 35, "along c": "over 50"}, "electron_density_of_states_mass_mₑ": 23, "effective_density_of_conduction_states_at_300_K_per_cm3": 2.8e+21, "conduction_bottom_at": "Γ", "distance_to_the_next_conduction_band_eV": 0.0, "hole_mass_mₑ": 21, "hole_masses_by_direction_mₑ": {"in the ab plane": 23, "along c": 19}, "hole_density_of_states_mass_mₑ": 12, "effective_density_of_valence_states_at_300_K_per_cm3": 1.1e+21, "valence_top_at": "Γ", "distance_to_the_next_valence_band_eV": 0.0}, "ground_state": {"method": "r²SCAN", "program": "dft", "energy_above_hull_meV_per_atom": 0, "magnetic_order": "none"}, "notes_on_the_results": {"notes": ["Electrons, whose edge lies at Γ: 34.7 mₑ in the ab plane and 1600 along c, with a harmonic mean of 52. Their density-of-states mass, with all bands and valleys, is 23.3 mₑ. At the edge's own wavevector, the next band lies 0.01 eV higher. Among the states within 0.1 eV of the edge, that vertical distance falls to zero."], "on_the_method": {"known_error": "We have no test on bands as narrow as its electrons' and holes', whose masses depend strongly on the functional, and whose real carriers often hop as small polarons."}}, "run_times": {"this_property": ["r²SCAN single point with band energies, 8 runs (60 atoms, 16 k-points): from 11 s (bands at 1 k-point) to 2.9 min (bands at 160 k-points) on 16 vCPUs, summing to 11 min.", "BoltzTraP2, band interpolation and Boltzmann transport (60 atoms, 34 bands, 71 irreducible k-points): 9 s on 4 vCPUs (AMD EPYC).", "Together these used 3.0 vCPU-hours."]}}